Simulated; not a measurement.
{"formula": "C10H8Br2Cl2CuN2", "space_group": "P2_1/c", "property": "refractive index and optical absorption", "method": {"name": "r²SCAN+rVV10 by independent particles, moved to HSE06's gap, without excitons, local fields, phonons or spin–orbit coupling", "program": "dft", "known_error": "We have no test on magnets, and in our tests on 54 other crystals with direct gaps over 1.2 eV, it missed the refractive index measured below the gap by 3% on average."}, "notes": ["In a magnet one shift for all transitions is crude, and those within an ion's own shell, which colour many such crystals, are missing. Local fields, which are strong in a molecule or a molecular ion, would lower the index most along its bonds, and can halve the birefringence.", "The onsets share the error of HSE06's gap. In our tests on 44 magnetic insulators of 3d metals, HSE06 missed the measured gap, mostly an edge of absorption, by 0.7 eV on average, and was usually too wide.", "Coordinates of k are in the reciprocal axes of the conventional cell.", "The remaining notes are on the crystal's structure and ground state.", "Without a U, the gap in r²SCAN+rVV10 of a compound with moments on an open d shell can be several times too narrow.", "r²SCAN+rVV10 can choose the wrong magnetic order, or give one to a crystal that really has none."], "caution": "The crystal's structure or ground state is in some doubt; see the notes after the results.", "values": {"refractive_index_at_long_wavelengths": 1.78, "electronic_permittivity": 3.18, "refractive_index_at_589_nm": 1.82, "refractive_index_at_589_nm_by_polarisation": {"at 6° from c": 1.71, "along b": 1.87, "nearly perpendicular to the bc plane": 1.89}, "birefringence_at_long_wavelengths": 0.171, "birefringence_at_589_nm": 0.18, "abbe_number": 27, "onset_of_direct_absorption_at_1_per_μm_eV": 3.86, "onset_above_band_gap_eV": 0.59, "onset_of_direct_absorption_at_10_per_μm_eV": 4.94, "direct_absorption_at_589_nm_per_μm": 0, "efficiency_of_an_ideal_solar_cell_0.5_μm_thick_by_direct_absorption_percent": 0.2}, "structure": {"cell": {"a": 8.456, "b": 6.314, "c": 14.213, "beta": 118.65}, "sites": [["N", "4e", 0.2651, 0.0008, 0.0694], ["H", "4e", 0.2176, 0.5018, 0.2951], ["H", "4e", 0.28, 0.7121, 0.1404], ["H", "4e", 0.3809, 0.1994, 0.2684], ["H", "4e", 0.3937, 0.6953, 0.91], ["Cu", "2a", 0, 0, 0], ["C", "4e", 0.353, 0.162, 0.0556], ["C", "4e", 0.3635, 0.502, 0.3324], ["C", "4e", 0.3592, 0.6617, 0.6321], ["C", "4e", 0.4548, 0.1671, 0.8177], ["C", "4e", 0.4605, 0.6711, 0.3966], ["Br", "4e", 0.2081, 0.116, 0.4666], ["Cl", "4e", 0.0122, 0.1723, 0.1432]], "relaxed_in": "r²SCAN+rVV10", "starting_structure": "a measured one from the Crystallography Open Database"}, "ground_state": {"method": "r²SCAN+rVV10", "program": "dft", "energy_above_hull_meV_per_atom": 306, "magnetic_order": "ferromagnetic", "kind_of_order_is_decided_in_this_method": false}, "notes_on_the_results": {"notes": ["Every transition is moved up by 1.56 eV, which makes the least direct gap 3.70 eV, as in HSE06. The band gap in HSE06 is 3.27 eV, and without a phonon or the flip of a spin nothing is absorbed between the two.", "The transition across r²SCAN+rVV10's least direct gap, at the zone-boundary point k = (0.5, 0, 0), is forbidden or nearly so: its Kane energy 2|p|²/m is under 0.01 eV. The first transition at that point whose mean Kane energy is 1 eV or more lies 2.01 eV higher.", "Some polarisation reaches 1 per μm at 3.81 eV, and each has done so by 3.98 eV. But they don't all reach it at once until 4.25 eV.", "Up to 11 eV, the mean ε₂, smoothed by 0.1 eV, has 7 peaks, of which the lowest in energy and the most prominent are 0.38 at 4.4 eV, 1.7 at 5.0 eV, 4.0 at 6.0 eV and 5.3 at 6.6 eV.", "The remaining notes are on the crystal's structure and ground state.", "The magnetic order is undecided, since the lowest states are too close to rank with confidence."]}, "run_times": {"this_property": ["HSE06 single point with band energies (50 atoms, 12 k-points, bands at 6 k-points, spin-polarised): 97 s on 32 vCPUs (Intel Xeon).", "r²SCAN+rVV10 single point with independent-particle optics (50 atoms, 60 k-points, 30-point k-mesh for the optics, 250 bands, k·p interpolation between the k-points, spin-polarised): 3.5 min on 16 vCPUs (Intel Xeon).", "r²SCAN+rVV10 single point with independent-particle optics (50 atoms, 60 k-points, 1 k-point for the optics, 70 empty bands, spin-polarised): 2.1 min on 16 vCPUs (Intel Xeon).", "Together these used 2.4 vCPU-hours."]}}